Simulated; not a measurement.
{"material": "PtSn on Ge(110)", "family": "metallic compounds on silicon and germanium", "design": {"semiconductor": "Ge", "face": "(110)", "contact": "PtSn"}, "name": "PtSn on Ge(110)", "semiconductor": "Ge", "semiconductor_face": "(110)", "contact": "PtSn", "contact_structure": "relaxed from COD 1539840", "contact_space_group": "P6_3/mmc", "spin": "none, so any magnetic order is left out", "terminating_element": null, "segregated_element": null, "method": "Periodic cells of alternating semiconductor and contact, each with two interfaces and its own orientation of the contact, which takes the strain. The learned potential PET-MAD chose each cell's endings and arrangement. Our DFT code then relaxed all but the semiconductor's middle in r²SCAN (PAW, 480 eV). A barrier joins r²SCAN's Fermi level to the bulk's HSE06 band edges through the electrostatic potential in that middle, with spin–orbit coupling in the valence edge. It and the interface energy are means of the cell's two interfaces. The interface energy is against the bulk semiconductor and the strained contact, whose strain energy is the learned potential's, at the chemical potentials given, which are in the middle of any range that is left free, and against the pure element for any added atoms. That with no reservoir has each cell at the potentials that favour it least, of those that the two crystals allow. A relaxation has settled once its forces are under 0.12 eV/Å and the next step promises under 0.03 eV, or once they are under 0.35 eV/Å and two steps have gained under 0.03 eV.", "check_against_measurements": {"summary": "This method failed its comparison with measurements on such contacts. Against published barriers of 12 compound contacts on Si and Ge, half of them sputtered nitrides and most with one reading, it was 0.30 eV off (root mean square). The difference between two contacts was 0.36 eV off, which is worse than the 0.26 eV of predicting none, and had the right sign in only 7 of 18 pairs that differ by 0.2 eV or more. Three of the nitrides, including the worst miss, had an amorphous layer at the interface, which the calculation lacks, but it fails without them too. SiGe and interface energies are unchecked. So these values are this method's, and aren't known to be a real contact's.", "properties": {}}, "known_limit": "In the comparison with measurements, six of the seven contacts on Ge whose electron barriers were calculated under 0.35 eV measure 0.49 to 0.60 eV. So a low calculated electron barrier on Ge, or a high one for holes, is probably not a real contact's.", "notes": ["every interface is clean and at 0 K; the search lets the outer 3 to 4 Å of each crystal mix, which for a reactive metal can take up most or all of the contact, as that may be only 11 Å thick", "the search is short and can miss the lowest arrangement, and the barriers have no image lowering or band bending", "the k-mesh is shifted to leave out the zone's centre, so states at a band's very edge aren't sampled; a negative barrier means that the Fermi level lies in the band, and its size is rough", "VASP supplied the band edges' small steps from the k-mesh to the true extrema, and the spin–orbit shift"], "caution": "Some of these results are doubtful; see the notes after them.", "electron_barrier_eV": 0.69, "hole_barrier_eV": -0.03, "hse06_band_gap_eV": 0.65, "interface_energy_J_per_m2": 0.51, "interface_energy_with_no_reservoir_J_per_m2": 0.86, "values_are": "means over the cells", "cells_without_a_result": 0, "barrier_standard_error_eV": 0.1, "barrier_standard_error_is": "from the 0.14 eV by which such a contact's cells usually scatter", "chemical_potentials_against_the_elements_eV": {"Ge": 0.0, "Pt": -0.67, "Sn": -0.67}, "cells": [{"contact_face": "(10-10)", "contact_strains_percent": [3.6, -3.0], "area_angstrom2": 45.6, "formula": "Ge52Pt16Sn14", "electron_barrier_eV": 0.7, "hole_barrier_eV": -0.05, "interface_energy_J_per_m2": 0.44, "rough_electron_barriers_at_the_semiconductors_upper_and_lower_faces_from_the_field_in_its_middle_eV": [0.57, 0.83], "k_mesh": [4, 4, 1], "largest_force_eV_per_angstrom": 0.089, "relaxation_settled": true, "thickest_mixed_layer_angstrom": 0.0, "contact_atoms": 30, "contact_atoms_over_3.6_angstrom_from_the_semiconductors": 17, "structure_from_the_learned_potential": {"lattice_angstrom": [[4.013, 5.676, 0.0], [-4.013, 5.676, 0.0], [-2.017, 2.081, 39.541]], "species": ["Sn", "Sn", "Sn", "Sn", "Pt", "Pt", "Pt", "Pt", "Ge", "Ge", "Ge", "Ge", "Ge", "Ge", "Ge", "Ge", "Ge", "Ge", "Ge", "Ge", "Ge", "Ge", "Ge", "Ge", "Ge", "Ge", "Ge", "Ge", "Ge", "Ge", "Ge", "Ge", "Ge", "Ge", "Ge", "Ge", "Ge", "Ge", "Ge", "Ge", "Ge", "Ge", "Ge", "Ge", "Ge", "Ge", "Ge", "Ge", "Ge", "Ge", "Ge", "Ge", "Ge", "Ge", "Ge", "Ge", "Ge", "Ge", "Ge", "Ge", "Sn", "Sn", "Pt", "Pt", "Pt", "Pt", "Sn", "Sn", "Sn", "Sn", "Pt", "Pt", "Pt", "Pt", "Sn", "Sn", "Sn", "Sn", "Pt", "Pt", "Pt", "Pt"], "cartesian_positions_angstrom": [[2.013, 5.967, -17.073], [-2.001, 5.966, -17.071], [0.005, 8.649, -15.902], [0.004, 2.974, -15.902], [2.009, 4.472, -14.875], [-2.004, 4.472, -14.873], [-2.004, 7.264, -14.472], [2.009, 7.264, -14.47], [0.004, 5.812, -13.868], [0.004, 0.136, -13.868], [-2.004, 8.477, -12.257], [2.009, 8.477, -12.256], [0.003, 9.921, -11.962], [0.003, 4.246, -11.961], [2.009, 7.105, -10.129], [-2.004, 7.105, -10.13], [0.002, 5.681, -9.995], [0.002, 11.356, -9.995], [2.008, 8.491, -8.067], [-2.005, 8.49, -8.067], [0.002, 4.245, -8.013], [0.002, 9.921, -8.013], [-2.007, 7.095, -6.02], [2.007, 7.095, -6.02], [-4.013, 5.676, -6.02], [0.0, 5.676, -6.02], [0.0, 9.932, -4.013], [0.0, 4.257, -4.013], [-2.007, 8.514, -4.013], [-2.007, 2.838, -4.013], [-2.007, 7.095, -2.007], [2.007, 7.095, -2.007], [-4.013, 5.676, -2.007], [0.0, 5.676, -2.007], [0.0, 9.932, 0.0], [0.0, 4.257, 0.0], [-2.007, 8.514, 0.0], [-2.007, 2.838, 0.0], [-2.007, 7.095, 2.007], [2.007, 7.095, 2.007], [-4.013, 5.676, 2.007], [0.0, 5.676, 2.007], [0.0, 9.932, 4.013], [0.0, 4.257, 4.013], [-2.007, 8.514, 4.013], [-2.007, 2.838, 4.013], [-2.007, 7.095, 6.02], [2.007, 7.095, 6.02], [-4.013, 5.676, 6.02], [0.0, 5.676, 6.02], [1.985, 8.531, 8.003], [2.023, 2.855, 8.003], [-0.003, 4.223, 8.025], [-0.002, 9.975, 8.092], [1.985, 7.074, 9.956], [-1.986, 7.077, 9.958], [-0.002, 5.608, 10.04], [-0.0, 0.033, 10.162], [1.262, 8.046, 12.093], [-1.252, 8.04, 12.097], [0.004, 5.078, 12.742], [0.003, 10.957, 12.85], [2.023, 3.776, 13.988], [-2.02, 3.776, 13.99], [1.946, 6.603, 14.034], [-1.946, 6.603, 14.036], [0.002, 2.34, 15.262], [0.002, 8.038, 15.358], [2.003, 5.166, 16.411], [-2.002, 5.165, 16.412], [-0.001, 3.749, 17.653], [-0.002, 9.433, 17.684], [-0.003, 0.915, 17.65], [-0.003, 6.586, 17.688], [-2.014, 8.002, 18.894], [2.014, 8.002, 18.893], [-0.003, 5.169, 20.029], [-0.003, 10.859, 20.028], [-2.011, 3.748, 21.242], [2.001, 3.748, 21.243], [2.001, 6.58, 21.266], [-2.013, 6.58, 21.266]]}, "structure_relaxed_in_r2scan": {"lattice_angstrom": [[4.013, 5.676, 0.0], [-4.013, 5.676, 0.0], [-2.011, 2.091, 39.555]], "species": ["Sn", "Sn", "Sn", "Sn", "Pt", "Pt", "Pt", "Pt", "Ge", "Ge", "Ge", "Ge", "Ge", "Ge", "Ge", "Ge", "Ge", "Ge", "Ge", "Ge", "Ge", "Ge", "Ge", "Ge", "Ge", "Ge", "Ge", "Ge", "Ge", "Ge", "Ge", "Ge", "Ge", "Ge", "Ge", "Ge", "Ge", "Ge", "Ge", "Ge", "Ge", "Ge", "Ge", "Ge", "Ge", "Ge", "Ge", "Ge", "Ge", "Ge", "Ge", "Ge", "Ge", "Ge", "Ge", "Ge", "Ge", "Ge", "Ge", "Ge", "Sn", "Sn", "Pt", "Pt", "Pt", "Pt", "Sn", "Sn", "Sn", "Sn", "Pt", "Pt", "Pt", "Pt", "Sn", "Sn", "Sn", "Sn", "Pt", "Pt", "Pt", "Pt"], "cartesian_positions_angstrom": [[2.012, 5.958, -17.091], [-2.002, 5.96, -17.075], [0.008, 8.586, -15.863], [0.002, 2.91, -15.863], [2.011, 4.473, -14.946], [-2.002, 4.468, -14.919], [-2.002, 7.242, -14.368], [2.011, 7.25, -14.356], [0.012, 5.75, -13.87], [-0.002, 0.073, -13.87], [-2.002, 8.48, -12.218], [2.011, 8.482, -12.206], [0.005, 9.916, -11.923], [0.005, 4.24, -11.924], [2.01, 7.108, -10.094], [-2.004, 7.11, -10.098], [0.003, 5.696, -9.969], [0.003, 11.371, -9.969], [2.009, 8.507, -8.057], [-2.005, 8.506, -8.058], [0.002, 4.254, -8.002], [0.002, 9.929, -8.002], [-2.007, 7.095, -6.02], [2.007, 7.095, -6.02], [-4.013, 5.676, -6.02], [0.0, 5.676, -6.02], [0.0, 9.932, -4.013], [0.0, 4.257, -4.013], [-2.007, 8.514, -4.013], [-2.007, 2.838, -4.013], [-2.007, 7.095, -2.007], [2.007, 7.095, -2.007], [-4.013, 5.676, -2.007], [0.0, 5.676, -2.007], [0.0, 9.932, 0.0], [0.0, 4.257, 0.0], [-2.007, 8.514, 0.0], [-2.007, 2.838, 0.0], [-2.007, 7.095, 2.007], [2.007, 7.095, 2.007], [-4.013, 5.676, 2.007], [0.0, 5.676, 2.007], [0.0, 9.932, 4.013], [0.0, 4.257, 4.013], [-2.007, 8.514, 4.013], [-2.007, 2.838, 4.013], [-2.007, 7.095, 6.02], [2.007, 7.095, 6.02], [-4.013, 5.676, 6.02], [0.0, 5.676, 6.02], [1.987, 8.539, 7.985], [2.028, 2.863, 7.985], [0.001, 4.227, 8.01], [0.001, 9.982, 8.08], [1.991, 7.1, 9.94], [-1.985, 7.1, 9.94], [0.003, 5.62, 10.018], [0.003, 0.054, 10.147], [1.254, 8.023, 12.077], [-1.248, 8.023, 12.077], [0.003, 5.067, 12.698], [0.003, 10.972, 12.814], [2.03, 3.774, 13.962], [-2.024, 3.774, 13.962], [1.942, 6.588, 14.023], [-1.936, 6.589, 14.024], [0.003, 2.3, 15.239], [0.004, 8.011, 15.35], [2.005, 5.162, 16.387], [-2.001, 5.162, 16.387], [0.002, 3.726, 17.624], [0.001, 9.428, 17.659], [0.001, 0.916, 17.68], [0.001, 6.57, 17.717], [-2.01, 8.011, 18.897], [2.013, 8.011, 18.897], [0.001, 5.158, 20.036], [0.001, 10.842, 20.032], [-2.005, 3.746, 21.27], [2.006, 3.746, 21.27], [2.011, 6.563, 21.265], [-2.009, 6.563, 21.265]]}}, {"contact_face": "(10-10)", "contact_strains_percent": [3.6, -3.0], "area_angstrom2": 68.3, "formula": "Ge78Pt30Sn24", "electron_barrier_eV": 0.67, "hole_barrier_eV": -0.02, "interface_energy_J_per_m2": 0.58, "k_mesh": [4, 4, 1], "largest_force_eV_per_angstrom": 0.051, "relaxation_settled": true, "thickest_mixed_layer_angstrom": 0.0, "contact_atoms": 54, "contact_atoms_over_3.6_angstrom_from_the_semiconductors": 38, "structure_from_the_learned_potential": {"lattice_angstrom": [[4.013, 5.676, 0.0], [-8.027, 5.676, 0.0], [-2.68, 4.72, 42.042]], "species": ["Sn", "Sn", "Sn", "Sn", "Sn", "Sn", "Pt", "Pt", "Pt", "Pt", "Pt", "Pt", "Ge", "Ge", "Ge", "Ge", "Ge", "Ge", "Ge", "Ge", "Ge", "Ge", "Ge", "Ge", "Ge", "Ge", "Ge", "Ge", "Ge", "Ge", "Ge", "Ge", "Ge", "Ge", "Ge", "Ge", "Ge", "Ge", "Ge", "Ge", "Ge", "Ge", "Ge", "Ge", "Ge", "Ge", "Ge", "Ge", "Ge", "Ge", "Ge", "Ge", "Ge", "Ge", "Ge", "Ge", "Ge", "Ge", "Ge", "Ge", "Ge", "Ge", "Ge", "Ge", "Ge", "Ge", "Ge", "Ge", "Ge", "Ge", "Ge", "Ge", "Ge", "Ge", "Ge", "Ge", "Ge", "Ge", "Ge", "Ge", "Ge", "Ge", "Ge", "Ge", "Ge", "Ge", "Ge", "Ge", "Ge", "Ge", "Pt", "Pt", "Pt", "Pt", "Pt", "Pt", "Sn", "Sn", "Sn", "Sn", "Sn", "Sn", "Pt", "Pt", "Pt", "Pt", "Pt", "Pt", "Sn", "Sn", "Sn", "Sn", "Sn", "Sn", "Pt", "Pt", "Pt", "Pt", "Pt", "Pt", "Sn", "Sn", "Sn", "Sn", "Sn", "Sn", "Pt", "Pt", "Pt", "Pt", "Pt", "Pt"], "cartesian_positions_angstrom": [[-4.372, 7.303, -16.212], [2.365, 5.466, -16.212], [-3.007, 3.547, -16.154], [-0.998, 6.383, -15.112], [-2.385, 10.119, -15.04], [0.383, 2.643, -15.042], [-2.981, 7.596, -13.886], [0.976, 5.155, -13.89], [-0.348, 0.302, -13.843], [-5.67, 6.786, -13.839], [-1.687, 4.022, -13.704], [-0.318, 8.743, -13.7], [-2.282, 1.692, -12.798], [-3.735, 5.395, -12.793], [-5.983, 8.43, -12.03], [-4.046, 10.022, -12.025], [-1.969, 8.634, -11.863], [-0.042, 4.131, -11.857], [1.981, 7.104, -10.217], [-3.985, 5.669, -10.214], [-5.992, 7.064, -9.993], [3.99, 5.712, -9.99], [-1.998, 7.096, -9.954], [-0.005, 5.674, -9.953], [-2.025, 2.805, -8.112], [-3.993, 4.29, -8.112], [2.014, 2.832, -8.012], [-4.02, 9.94, -8.014], [-1.994, 8.544, -7.996], [-0.011, 4.228, -7.996], [-2.007, 7.095, -6.02], [-6.02, 7.095, -6.02], [2.007, 7.095, -6.02], [-4.013, 5.676, -6.02], [-8.027, 5.676, -6.02], [0.0, 5.676, -6.02], [-4.013, 4.257, -4.013], [-4.013, 9.932, -4.013], [0.0, 4.257, -4.013], [-2.007, 8.514, -4.013], [-6.02, 8.514, -4.013], [-2.007, 2.838, -4.013], [-2.007, 7.095, -2.007], [-6.02, 7.095, -2.007], [2.007, 7.095, -2.007], [-4.013, 5.676, -2.007], [-8.027, 5.676, -2.007], [0.0, 5.676, -2.007], [-4.013, 4.257, 0.0], [-4.013, 9.932, 0.0], [0.0, 4.257, 0.0], [-2.007, 8.514, 0.0], [-6.02, 8.514, 0.0], [-2.007, 2.838, 0.0], [-2.007, 7.095, 2.007], [-6.02, 7.095, 2.007], [2.007, 7.095, 2.007], [-4.013, 5.676, 2.007], [-8.027, 5.676, 2.007], [0.0, 5.676, 2.007], [-4.013, 4.257, 4.013], [-4.013, 9.932, 4.013], [0.0, 4.257, 4.013], [-2.007, 8.514, 4.013], [-6.02, 8.514, 4.013], [-2.007, 2.838, 4.013], [-2.007, 7.095, 6.02], [-6.02, 7.095, 6.02], [2.007, 7.095, 6.02], [-4.013, 5.676, 6.02], [-8.027, 5.676, 6.02], [0.0, 5.676, 6.02], [-4.028, 4.227, 7.995], [2.017, 2.866, 7.996], [-0.01, 4.262, 8.011], [-2.002, 2.831, 8.011], [-3.996, 9.964, 8.111], [-2.029, 8.48, 8.112], [-4.019, 5.668, 9.953], [-6.012, 7.091, 9.952], [-0.026, 5.708, 9.987], [2.032, 7.059, 9.988], [-8.0, 5.666, 10.214], [-2.034, 7.099, 10.215], [-4.058, 4.119, 11.854], [2.036, 2.95, 11.864], [-0.037, 4.342, 12.02], [-1.969, 2.744, 12.028], [-3.739, 11.064, 12.789], [-2.287, 7.359, 12.794], [-4.332, 8.739, 13.694], [-1.691, 9.689, 13.7], [2.353, 6.78, 13.84], [-0.352, 5.968, 13.842], [-3.038, 5.144, 13.885], [1.034, 1.907, 13.89], [1.624, 4.434, 15.038], [-3.634, 2.634, 15.04], [-5.01, 6.373, 15.113], [-3.014, 9.214, 16.151], [-1.654, 5.457, 16.211], [-0.364, 1.617, 16.211], [-6.362, 5.883, 17.443], [0.329, 4.001, 17.419], [-1.005, 7.816, 17.43], [-3.679, 6.867, 17.449], [3.003, 4.932, 17.431], [-2.345, 3.071, 17.42], [-4.336, 4.494, 18.664], [-5.703, 8.258, 18.664], [0.996, 6.374, 18.648], [-2.338, 7.323, 19.797], [-3.688, 11.101, 19.793], [-1.009, 3.538, 19.786], [0.995, 2.115, 21.023], [-0.339, 5.9, 21.019], [-1.673, 9.686, 21.014], [-4.352, 8.74, 21.021], [2.334, 6.846, 21.009], [-3.01, 4.956, 21.031], [-5.015, 6.378, 22.244], [1.662, 4.481, 22.245], [0.332, 8.265, 22.253], [-3.002, 9.222, 23.377], [-0.355, 1.635, 23.376], [-1.672, 5.429, 23.391], [0.328, 3.985, 24.608], [-1.007, 7.798, 24.618], [-6.356, 5.919, 24.592], [3.002, 4.94, 24.595], [-2.345, 3.057, 24.62], [-3.68, 6.87, 24.608]]}, "structure_relaxed_in_r2scan": {"lattice_angstrom": [[4.013, 5.676, 0.0], [-8.027, 5.676, 0.0], [-2.677, 4.71, 42.033]], "species": ["Sn", "Sn", "Sn", "Sn", "Sn", "Sn", "Pt", "Pt", "Pt", "Pt", "Pt", "Pt", "Ge", "Ge", "Ge", "Ge", "Ge", "Ge", "Ge", "Ge", "Ge", "Ge", "Ge", "Ge", "Ge", "Ge", "Ge", "Ge", "Ge", "Ge", "Ge", "Ge", "Ge", "Ge", "Ge", "Ge", "Ge", "Ge", "Ge", "Ge", "Ge", "Ge", "Ge", "Ge", "Ge", "Ge", "Ge", "Ge", "Ge", "Ge", "Ge", "Ge", "Ge", "Ge", "Ge", "Ge", "Ge", "Ge", "Ge", "Ge", "Ge", "Ge", "Ge", "Ge", "Ge", "Ge", "Ge", "Ge", "Ge", "Ge", "Ge", "Ge", "Ge", "Ge", "Ge", "Ge", "Ge", "Ge", "Ge", "Ge", "Ge", "Ge", "Ge", "Ge", "Ge", "Ge", "Ge", "Ge", "Ge", "Ge", "Pt", "Pt", "Pt", "Pt", "Pt", "Pt", "Sn", "Sn", "Sn", "Sn", "Sn", "Sn", "Pt", "Pt", "Pt", "Pt", "Pt", "Pt", "Sn", "Sn", "Sn", "Sn", "Sn", "Sn", "Pt", "Pt", "Pt", "Pt", "Pt", "Pt", "Sn", "Sn", "Sn", "Sn", "Sn", "Sn", "Pt", "Pt", "Pt", "Pt", "Pt", "Pt"], "cartesian_positions_angstrom": [[-4.401, 7.32, -16.192], [2.385, 5.471, -16.191], [-3.011, 3.548, -16.102], [-0.987, 6.382, -15.067], [-2.425, 10.078, -15.005], [0.411, 2.679, -15.008], [-2.999, 7.559, -13.88], [1.01, 5.184, -13.864], [-0.347, 0.337, -13.825], [-5.675, 6.748, -13.827], [-1.682, 4.024, -13.683], [-0.326, 8.748, -13.677], [-2.274, 1.721, -12.737], [-3.757, 5.37, -12.727], [-5.987, 8.432, -12.024], [-4.048, 10.009, -12.021], [-1.969, 8.609, -11.87], [-0.052, 4.145, -11.86], [1.978, 7.105, -10.19], [-3.977, 5.671, -10.184], [-5.993, 7.058, -9.982], [3.987, 5.713, -9.983], [-1.991, 7.108, -9.937], [-0.012, 5.664, -9.94], [-2.029, 2.808, -8.094], [-3.99, 4.286, -8.094], [2.009, 2.831, -8.012], [-4.019, 9.938, -8.013], [-1.993, 8.555, -7.984], [-0.014, 4.218, -7.985], [-2.007, 7.095, -6.02], [-6.02, 7.095, -6.02], [2.007, 7.095, -6.02], [-4.013, 5.676, -6.02], [-8.027, 5.676, -6.02], [0.0, 5.676, -6.02], [-4.013, 4.257, -4.013], [-4.013, 9.932, -4.013], [0.0, 4.257, -4.013], [-2.007, 8.514, -4.013], [-6.02, 8.514, -4.013], [-2.007, 2.838, -4.013], [-2.007, 7.095, -2.007], [-6.02, 7.095, -2.007], [2.007, 7.095, -2.007], [-4.013, 5.676, -2.007], [-8.027, 5.676, -2.007], [0.0, 5.676, -2.007], [-4.013, 4.257, 0.0], [-4.013, 9.932, 0.0], [0.0, 4.257, 0.0], [-2.007, 8.514, 0.0], [-6.02, 8.514, 0.0], [-2.007, 2.838, 0.0], [-2.007, 7.095, 2.007], [-6.02, 7.095, 2.007], [2.007, 7.095, 2.007], [-4.013, 5.676, 2.007], [-8.027, 5.676, 2.007], [0.0, 5.676, 2.007], [-4.013, 4.257, 4.013], [-4.013, 9.932, 4.013], [0.0, 4.257, 4.013], [-2.007, 8.514, 4.013], [-6.02, 8.514, 4.013], [-2.007, 2.838, 4.013], [-2.007, 7.095, 6.02], [-6.02, 7.095, 6.02], [2.007, 7.095, 6.02], [-4.013, 5.676, 6.02], [-8.027, 5.676, 6.02], [0.0, 5.676, 6.02], [-4.029, 4.215, 7.984], [2.019, 2.877, 7.984], [-0.004, 4.264, 8.012], [-2.003, 2.833, 8.014], [-3.992, 9.962, 8.093], [-2.032, 8.483, 8.094], [-4.031, 5.661, 9.939], [-6.01, 7.105, 9.94], [-0.03, 5.715, 9.98], [2.03, 7.059, 9.984], [-7.999, 5.666, 10.188], [-2.046, 7.099, 10.185], [-4.06, 4.152, 11.866], [2.046, 2.938, 11.867], [-0.034, 4.34, 12.019], [-1.972, 2.761, 12.027], [-3.751, 11.041, 12.734], [-2.266, 7.392, 12.73], [-4.343, 8.741, 13.682], [-1.685, 9.692, 13.681], [2.352, 6.75, 13.825], [-0.348, 6.014, 13.831], [-3.018, 5.194, 13.877], [1.001, 1.89, 13.873], [1.59, 4.406, 15.01], [-3.6, 2.682, 15.008], [-5.021, 6.381, 15.072], [-3.015, 9.217, 16.105], [-1.625, 5.447, 16.195], [-0.385, 1.619, 16.194], [-6.361, 5.892, 17.412], [0.34, 3.988, 17.416], [-1.0, 7.834, 17.382], [-3.673, 6.856, 17.409], [2.998, 4.918, 17.395], [-2.347, 3.075, 17.419], [-4.34, 4.492, 18.651], [-5.691, 8.257, 18.658], [0.996, 6.372, 18.642], [-2.335, 7.325, 19.764], [-3.687, 11.099, 19.765], [-1.006, 3.536, 19.777], [0.997, 2.111, 21.038], [-0.338, 5.9, 21.018], [-1.674, 9.691, 20.999], [-4.351, 8.74, 21.02], [2.34, 6.834, 21.011], [-3.015, 4.967, 21.028], [-5.015, 6.38, 22.272], [1.66, 4.477, 22.276], [0.329, 8.265, 22.261], [-3.013, 9.219, 23.38], [-0.35, 1.634, 23.388], [-1.671, 5.428, 23.396], [0.325, 3.966, 24.655], [-1.016, 7.812, 24.62], [-6.354, 5.908, 24.622], [2.999, 4.945, 24.633], [-2.342, 3.05, 24.619], [-3.675, 6.882, 24.643]]}}], "notes_on_the_results": {"notes": ["at hole barriers under 0.02 eV the Fermi level is inside r²SCAN's own valence band, whose holes may hold the barrier up", "the search could add or remove atoms at the chemical potentials given, as if from a reservoir, and the interface energy includes what that gained; had the two crystals been their only source, with pure elements left over, the same cells would give 0.86 J/m², or less if those elements reacted in turn"]}, "run_times": ["structure search with the learned potential PET-MAD, 2 runs (82 to 132 atoms): 377 to 505 s each on 16 vCPUs (AMD EPYC).", "r²SCAN relaxation in our DFT code, 2 runs (82 to 132 atoms): 82 to 250 s each on 16 vCPUs (AMD EPYC, Intel Xeon).", "r²SCAN single point in our DFT code (82 atoms): 176 s on 16 vCPUs (AMD EPYC).", "r²SCAN single point in our DFT code (132 atoms): 155 s on 60 vCPUs (Intel Xeon)."]}